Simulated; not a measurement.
{"formula": "C28H28Cu2I2N6S2", "space_group": "P-1", "property": "relaxed structure and formation energy", "method": {"name": "r²SCAN+rVV10", "program": "dft", "known_error": "On molecular and organic crystals with hydrogen in our tests, none with a Hubbard U, it put 14 formation energies 0.1 eV per atom below their measured enthalpies, and made volumes 5% too small, on average. Its competing phases and elements may have used any of our builds. Put on one zero, their energies agreed within 0.13 meV per atom in nine of ten, but about one magnetic run in fifty ended in another state."}, "notes": ["The values with spin–orbit coupling rest on a further run, with no atom moved. All the others leave it out.", "The hull is built from a list of measured and predicted phases of these elements, in the same method. Most of those were relaxed by a learned potential and then loosely by DFT, which in a few left the potential's cell as it was.", "In our tests the cohesive energies of 22 transition metals missed by 0.4 eV per atom on average, and a compound carries its elements' errors in proportion.", "The formation energy leaves out zero-point energy, which matters with so much hydrogen.", "An organic compound can lie far above the hull and still keep, since its bonds change only over high barriers.", "The groups are judged by their atoms' distances, and leave out bonds to metals.", "A label such as N1 counts that element's sites, in the structure's order.", "Our list of phases has no other structure of this formula, so none was compared.", "r²SCAN binds monovalent Cu in halides too weakly against divalent Cu and the metal, by 0.3 to 0.5 eV for each Cu atom in our tests against measurement. So it makes the real CuCl, CuBr and CuI unstable, and halides with less Cu too stable.", "r²SCAN+rVV10 puts Cu's and Ag's filled d levels too high, so such a compound's gap is typically 0.6 to 1.1 eV too narrow, and can close."], "values": {"formation_energy_eV_per_atom": -0.024, "energy_above_hull_meV_per_atom": 207, "cohesive_energy_eV_per_atom": 4.84, "band_gap_eV": 1.46, "gap_is_direct": true, "least_direct_gap_eV": 1.46, "density_g_per_cm3": 2.0, "volume_Å3_per_atom": 10.9, "magnetic_order": "none", "formation_energy_with_spin_orbit_eV_per_atom": -0.023, "band_gap_with_spin_orbit_eV": 1.42, "least_direct_gap_with_spin_orbit_eV": 1.42, "covalent_groups_of_non_metals_per_formula_unit": {"C24H22N4S2": 1, "C2H3N": 2}, "dimensions_of_bonding": 1, "is_polar": false, "nearest_neighbours_Å": {"H–C": 1.08, "N–C": 1.16, "C–C": 1.38, "C–S": 1.74, "N–Cu": 1.95, "Cu–I": 2.64}, "neighbours": {"N1": "2 C at 1.32 and 1.35 Å (118° apart)", "N2": "2 C at 1.34 and 1.35 Å (115° apart) and 1 Cu at 2.03 Å", "N3": "1 C at 1.16 Å and 1 Cu at 1.95 Å (C–N–Cu 174°)", "H1, H2, H3, H4, H5, H6, H7, H8, H9, H10, H11, H12, H13 and H14": "1 C at 1.08 to 1.09 Å", "Cu": "2 N at 1.95 and 2.03 Å (104° apart), 2 I at 2.64 and 2.65 Å and 1 Cu at 2.66 Å [CuN₂I₂ tetrahedron, angles 104 to 120°]", "C1": "1 H at 1.08 Å, 1 N at 1.34 Å and 1 C at 1.38 Å (N–C–C 123°)", "C2": "1 N at 1.35 Å and 2 C at 1.40 and 1.47 Å", "C3, C4, C8, C10, C11 and C13": "1 H at 1.08 to 1.09 Å and 2 C at 1.38 to 1.40 Å (C–C–C 118 to 121°)", "C5": "3 C (2 at 1.40 and 1 at 1.47 Å)", "C6": "3 H at 1.09 Å and 1 C at 1.44 Å", "C7": "2 N at 1.32 and 1.35 Å (126° apart) and 1 S at 1.74 Å", "C9": "1 N at 1.16 Å and 1 C at 1.44 Å (N–C–C 179°)", "C12": "2 H at 1.09 Å (109° apart), 1 C at 1.52 Å and 1 S at 1.81 Å (C–C–S 106°)", "C14": "2 H at 1.09 Å (107° apart) and 2 C at 1.52 Å (C–C–C 112°)", "S": "2 C at 1.74 and 1.81 Å (102° apart)", "I": "2 Cu at 2.64 and 2.65 Å (60° apart)"}, "shortest_distances_of_other_pairs_Å": {"Cu–C": 2.93}, "lowest_mixture_of_other_formulas": [{"formula": "C", "share_of_atoms": 0.387}, {"formula": "NH4I", "space_group": "P4/nmm", "share_of_atoms": 0.176, "formation_energy_eV_per_atom": -0.499, "structure_is_from": "the Materials Project"}, {"formula": "NH3", "space_group": "P2_13", "share_of_atoms": 0.157, "formation_energy_eV_per_atom": -0.365, "structure_is_from": "the Materials Project"}, {"formula": "CH4", "space_group": "I-43m", "share_of_atoms": 0.122, "formation_energy_eV_per_atom": -0.258, "structure_is_from": "the Materials Project"}, {"formula": "(NH4)2S", "space_group": "Fm-3m", "share_of_atoms": 0.108, "formation_energy_eV_per_atom": -0.377, "structure_is_from": "OQMD"}, {"formula": "Cu3S2", "space_group": "P-42_1m", "share_of_atoms": 0.049, "formation_energy_eV_per_atom": -0.267, "structure_is_by_analogy": true}], "energy_above_that_mixture_meV_per_atom": 207}, "structure": {"cell": {"a": 7.71, "b": 9.635, "c": 11.498, "alpha": 109.51, "beta": 90.87, "gamma": 111.28}, "sites": [["N", "2i", 0.0986, 0.2849, 0.086], ["N", "2i", 0.1796, 0.4381, 0.3048], ["N", "2i", 0.2844, 0.7036, 0.5712], ["H", "2i", -0.0143, 0.8523, 0.1371], ["H", "2i", 0.0202, 0.5686, 0.3807], ["H", "2i", 0.0047, 0.8686, 0.6662], ["H", "2i", 0.1841, 0.5157, 0.8157], ["H", "2i", 0.1656, 0.949, 0.3494], ["H", "2i", 0.204, 0.9635, 0.7876], ["H", "2i", 0.2115, 0.0223, 0.6557], ["H", "2i", 0.2064, 0.0304, 0.0316], ["H", "2i", 0.318, 0.5798, 0.9895], ["H", "2i", 0.3727, 0.1881, -0.0045], ["H", "2i", 0.3652, 0.8467, 0.8978], ["H", "2i", 0.4193, 0.8571, 0.3798], ["H", "2i", 0.4668, 0.9903, 0.1284], ["H", "2i", 0.4934, 0.6733, 0.2], ["Cu", "2i", 0.3583, 0.5341, 0.4678], ["C", "2i", 0.0405, 0.4878, 0.2955], ["C", "2i", 0.0361, 0.6598, 0.9229], ["C", "2i", 0.0734, 0.5595, 0.8158], ["C", "2i", 0.0978, 0.8145, 0.1519], ["C", "2i", 0.1402, 0.7118, 0.0485], ["C", "2i", 0.1587, 0.921, 0.687], ["C", "2i", 0.1979, 0.3338, 0.1974], ["C", "2i", 0.198, 0.8677, 0.2703], ["C", "2i", 0.2298, 0.8013, 0.6225], ["C", "2i", 0.284, 0.6614, 0.0674], ["C", "2i", 0.3417, 0.818, 0.2874], ["C", "2i", 0.3487, 0.1237, 0.0597], ["C", "2i", 0.3838, 0.7143, 0.1856], ["C", "2i", 0.4968, 0.0552, 0.0643], ["S", "2i", 0.3696, 0.2622, 0.2161], ["I", "2i", 0.2949, 0.3095, 0.5638]], "relaxed_in": "r²SCAN+rVV10", "before_relaxation": {"source": "a measured one from the Crystallography Open Database", "space_group": "P-1", "cell": {"a": 7.783, "b": 9.768, "c": 11.779, "alpha": 110.16, "beta": 91.73, "gamma": 109.35}, "sites": [["N", "2i", 0.0965, 0.2852, 0.0849], ["N", "2i", 0.1757, 0.4364, 0.3007], ["N", "2i", 0.2712, 0.7055, 0.5676], ["H", "2i", 0.0087, 0.8499, 0.1369], ["H", "2i", 0.0142, 0.5539, 0.3625], ["H", "2i", 0.0217, 0.8875, 0.666], ["H", "2i", 0.174, 0.5249, 0.8204], ["H", "2i", 0.1772, 0.9375, 0.3303], ["H", "2i", 0.1968, 0.963, 0.7699], ["H", "2i", 0.2046, 0.0133, 0.6553], ["H", "2i", 0.2265, 0.0441, 0.0311], ["H", "2i", 0.3115, 0.5856, 0.9985], ["H", "2i", 0.3716, 0.18, 0.0003], ["H", "2i", 0.3823, 0.8606, 0.9033], ["H", "2i", 0.409, 0.8474, 0.3591], ["H", "2i", 0.4695, 0.9976, 0.1181], ["H", "2i", 0.4745, 0.6703, 0.1934], ["Cu", "2i", 0.3558, 0.5309, 0.465], ["C", "2i", 0.0364, 0.4852, 0.2912], ["C", "2i", 0.0392, 0.6591, 0.9228], ["C", "2i", 0.0757, 0.5599, 0.8173], ["C", "2i", 0.104, 0.8142, 0.1476], ["C", "2i", 0.144, 0.7099, 0.0471], ["C", "2i", 0.1555, 0.9269, 0.6826], ["C", "2i", 0.1949, 0.3346, 0.1943], ["C", "2i", 0.2038, 0.8657, 0.2631], ["C", "2i", 0.2206, 0.8027, 0.6175], ["C", "2i", 0.2834, 0.6565, 0.0654], ["C", "2i", 0.3418, 0.8124, 0.2804], ["C", "2i", 0.3498, 0.1261, 0.0578], ["C", "2i", 0.3811, 0.7075, 0.1817], ["C", "2i", 0.4967, 0.0551, 0.0632], ["S", "2i", 0.3688, 0.2631, 0.2115], ["I", "2i", 0.3036, 0.3151, 0.5604]]}}, "measured": ["Measured at 223 K: a = 7.783 Å, b = 9.768 Å, c = 11.779 Å, α = 110.16°, β = 91.73° and γ = 109.35° (Yang et al., CrystEngComm, 2012; COD 7207448). The relaxed volume is 5.3% smaller. In the measured cell, the relaxed fractional coordinates put every atom but H within 0.12 Å of its measured place, and every H within 0.25 Å. A measured place of H is often rough, above all where it was found with X-rays, which hardly see H and put it too near the atom that it is bonded to. One C atom's nearest N in the measured crystal lies at 1.13 Å, and in the relaxed one those two lie 1.16 Å apart. Either the calculation or the measurement may be at fault, since published coordinates are often much less sure than the cell."], "notes_on_the_results": {"notes": ["DFT reaches this structure both by itself and after a learned potential has taken the relaxation's first steps. No distortion of lower symmetry was looked for, except any that an order of spins or orbitals brings, so the crystal may be unstable against one.", "Its volume ends 5% smaller than in the measured structure from which it began. The calculation leaves out thermal and zero-point expansion.", "Through its 2 N and 2 I, Cu shares an edge with 1 Cu. That count leaves out C and S.", "The strongest bonds, judged by their lengths, form chains, and the shortest contact between those is H–H at 2.56 Å. Between atoms other than H it is C–C at 3.22 Å.", "The formation energy is relative to N₂ molecules, H₂ molecules, fcc Cu, graphite, orthorhombic S₈ and solid I₂.", "No moments survive from a start with parallel spins.", "The band gap is direct, at the zone-boundary point k = (0, 0.5, 0). Here k is in the reciprocal axes of the conventional cell."]}, "run_times": {"relaxation_and_ground_state": ["The learned potential PET-MAD, first guess at the structure, which DFT may not use (68 atoms): 49 s on 4 vCPUs (AMD EPYC).", "r²SCAN+rVV10 single point, 3 runs (68 atoms): from 9 s (8 k-points) to 23 s (18 k-points, spin-polarised) on 16 vCPUs (AMD EPYC), summing to 55 s.", "r²SCAN+rVV10 relaxation, 4 runs (68 atoms): from 19 s (18 k-points, 2 steps) to 58 s (12 k-points, 14 steps) on 16 vCPUs (AMD EPYC), summing to 2.6 min.", "r²SCAN+rVV10 single point with band energies, 2 runs (68 atoms, 18 k-points): 24 s (bands at 24 k-points) and 46 s (bands at 96 k-points) on 16 vCPUs (AMD EPYC).", "r²SCAN+rVV10+SOC single point with band energies (68 atoms, 8 k-points, bands at 12 k-points): 34 s on 16 vCPUs (AMD EPYC).", "Together these used 88 vCPU-minutes."]}}